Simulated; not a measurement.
{"film": "amorphous In–Ga–Zn oxide (In:Ga:Zn = 1:1:2)", "defect": "one added H", "series": "Added H atoms in amorphous In–Ga–Zn oxide (In:Ga:Zn = 1:1:2), from site to site", "method": "Plane-wave PAW DFT in our DFT code, at the one k-point (¼, ¼, ¼) and at the film's own fixed lattice. r²SCAN found the structures, with the middle of a smooth cutoff at 330 eV in the searches and then at 540 eV. HSE06, DD-PBE0 and HISS are single points at those structures, at 510 eV. DD-PBE0 has 1/ε∞ = 0.28 of exact exchange, by the film's calculated ε∞, and HISS is a double range-separated hybrid. An even number of electrons was relaxed without spin, and then tested for a lower magnetic state in r²SCAN, but in the hybrids only at saddles with a narrow gap. \"HSE06, relaxed\" is no single point, but has each structure converged again in HSE06. At each charge DFT relaxed starting structures about the site, and for a full shell that stayed there a learned potential proposed more. The lowest form at the site was taken, which needn't be the lowest in the cell. Where hops were searched, it then settled, step by step, into any lower minimum that it reaches with its electrons kept, either over less than 0.2 eV or, if that minimum is no hop away, by a way no higher than its lowest hop. Values are for the settled form unless they say otherwise. H was searched throughout one sphere, of radius 3.5 Å about an O, so its forms lie at different places. At +1 it's a hydroxyl. At −1 it was searched as H⁻ on metal, and separately as a hydroxyl beside two electrons that metals trap within 4.2 Å of the H, and a level takes the lower of those in each method unless it says otherwise. That second search mostly began by drawing two metals together as the O between them made way. It had no learned potential, hops or settling, so how fast its form arises is unknown, and charge 0 wasn't started from it. A hop moves an O or H by over 1.5 Å to another site, or changes what an H is bonded to. It keeps any trapped electrons at every minimum and saddle on its way, and in r²SCAN has a barrier back of at least 0.15 eV. Its barrier is r²SCAN's highest saddle over the start, with no zero-point energy or correction for images. Where it has several, those within 0.1 eV of that one were tested too, and some lower ones, as where its prefactor is large. Its rate adds the waiting time over any of them that lengthens the wait by a quarter or more in some method. An untested one may still be the slowest. A rate is along that one way, and counts no time in any minimum but the start. A hop's end may fall further. A single hop may be undone, so these aren't the activation energies of diffusion. Climbing-image nudged elastic bands (NEBs) ran towards the likeliest neighbouring minima. A saddle was sought at each hump, and any that converged was relaxed down both sides, until saddles, or NEBs with no hump, joined the two ends, or a few rounds had run. The lowest hops found are given, with each sort of end in turn. Rates are from harmonic transition-state theory with quantum modes and no thermal expansion, times Skodje and Truhlar's tunnelling factor for a parabolic barrier. A prefactor is one saddle's rate divided by exp(−barrier/kT), so it includes the zero-point energy, which the barrier leaves out. Every method's rate has r²SCAN's prefactor, in which any other mode within 15 cm⁻¹ of zero counts as 15. The modes are the whole cell's, at the lower cutoff. Structures and charges are r²SCAN's. In, Ga and Zn count as bonded to O within 2.65, 2.35 and 2.5 Å, and to H within 2.45, 2.2 and 2.25. A bond to O is broken or made if it passes that by 0.15 Å on both sides. Coordinates are in Å from the O, the vacant site, the H or the middle of two H.", "film's_making": "The film is modelled by 8 cubic, periodic and stoichiometric cells of 162 atoms, with no surface and no hydrogen of their own. A learned potential cooled each from a melt, at 30 K/ps from 1,900 to 700 K, at no pressure. Most compositions were cooled more slowly, but those like this one then tend to crystallise. r²SCAN relaxed the cells to zero pressure, though a cube keeps a shear stress of about 1 GPa, and aged them: it put a vacancy (neutral, and +2) or a proton at each O, or a hydride beside each metal atom, relaxed, undid that and relaxed again, and kept any form that was over 0.04 eV lower with no O–O or metal–metal bond. A wider search can still find lower ones. A sputtered or ALD film isn't made so, and its structure may differ.", "known_errors": "At 34 sites r²SCAN's search was repeated with twice the effort and another seed. Of their 50 lowest barriers, 37 stayed within 0.05 eV. The rest moved by a median of 24%, and three several-fold, mostly as the defect began in another form. At the full cutoff and with opposite finite differences, 12 hops' r²SCAN prefactors moved by 0.08 of a decade (root mean square; 20%), but the harmonic approximation itself wasn't tested. Converged again in cells eight times as large, in r²SCAN at the lower cutoff, 61 barriers moved by 0.10 eV (root mean square; 12% of their mean), and most where the defect rearranges the film widely. Nine more had saddles whose filled level lay over r²SCAN's conduction edge or within 0.3 eV of it, and at least four of those ionised. Even with their electrons kept at the defect, the nine fell by 25% on average (17% in HSE06 at those structures), and two by over 75%. At the same structures, 31 r²SCAN barriers differed in VASP by 0.05 eV (root mean square; 6%). Against the RPA at the same structures, 36 barriers of defects with H were on average 12% lower in r²SCAN, and 7 to 8% in HSE06 and DD-PBE0, while HISS's scattered by 12%. For 24 of bare vacancies, the root mean square difference was 5% in HSE06 and DD-PBE0, 10% in r²SCAN and 14% in HISS. ", "lab_check": "We found no measurement of single hops in a film, or of H⁻'s, so only H⁺'s long-range diffusion was tested. For H⁺ in crystalline In₂O₃, HSE06's diffusivity at 450 °C was 6 times the measured one, within our bar of 30 times, but its activation energy was 44% (0.21 eV) too high, which misses our bar of 25%. In amorphous InGaZnO₄, HSE06's diffusivity (a geometric mean of eight cells) was off from four measured ones by a factor of 12 (from the logarithms' root mean square), within the bar of 30, being about 12 times too low at 100 °C and 19 times too high at 400. Its activation energy was 54% (0.44 eV) over the slope through those four, which misses the bar of 25%, and the other methods' were 46 to 68% over. The search was widened after the first comparison, in which HSE06 had a factor of 14 and 61%. The four are from one study, by way of a later paper's figure, of films rich in H whose ratio we took to be 1:1:1, and don't lie on one line: deuterium's slope up to 200 °C is 0.89 eV, and H's from 300 °C is 1.29. In crystalline ZnO, where we set no bar as measured slopes disagree, HSE06's diffusivity at 300 °C was about 85 times two measured ones, which traps may lower. Models of films' anneals and transistors' drift that were built on like calculations have missed their tests against measurements.", "cell": {"atoms": "In18 Ga18 Zn36 O90", "side_Å": 12.73, "film's_density_g/cm³": 5.67}, "site": "cell 8, site 130, an O that was chosen at random, apart from its cell's others", "charges": [{"charge": "+1", "start": {"hydrogen_is": "a hydroxyl", "hydrogen": [{"nearest_O_Å": 0.967, "next_O_Å": 2.5, "between_those_O_Å": 2.98, "nearest_O's_metals": "Zn at 1.99 Å (4 O), In at 2.27 Å (6 O), In at 2.36 Å (6 O)", "Bader_charge_e": 0.56}]}, "search": "15 relaxations at neighbouring places, 33 NEBs and 45 saddles, after pooling with another search in this cell", "hops": [{"hop": "the proton moves to another O", "saddles_on_the_way": 1, "H_moves_Å": [1.21], "film's_change": {"furthest_move": "O by 0.81 Å", "move_over_0.5_Å": "1 O", "bonds_broken": "2 Zn–O"}, "saddle": {"its_unstable_mode_moves_most": "H", "hydrogen": [{"nearest_O_Å": 1.226, "next_O_Å": 1.25, "between_those_O_Å": 2.47, "nearest_O's_metals": "Ga at 1.82 Å (4 O), In at 2.11 Å (5 O)", "Bader_charge_e": 0.61}], "atoms_within_3.5_Å_of_the_moving_H_xyz": "H 0.00 0.00 0.00; O -0.84 0.37 -0.81; O 0.89 -0.55 0.68; In -0.14 -0.87 -2.36; Ga -2.51 -0.11 -0.29; O 1.45 0.52 -2.02; In -0.21 -2.52 0.91; O 0.65 -2.40 -1.14; O -2.13 -1.61 0.70; In 2.55 -0.84 -0.78; Zn 1.59 0.09 2.39; Zn 1.75 2.18 -0.73; O -0.25 0.63 2.95; Zn -0.53 2.32 2.09; O 0.80 3.00 0.94; O -2.94 0.97 1.17", "imaginary_wavenumber_cm⁻¹": 985}, "end": {"hydrogen_is": "a hydroxyl", "hydrogen": [{"nearest_O_Å": 0.988, "next_O_Å": 1.95, "between_those_O_Å": 2.87, "nearest_O's_metals": "Ga at 1.86 Å (4 O), In at 2.16 Å (5 O)", "Bader_charge_e": 0.61}]}, "end_over_the_start_eV": {"r²SCAN": 0.31, "HSE06": 0.37, "DD-PBE0": 0.39, "HISS": 0.44, "HSE06, relaxed": 0.37}, "barrier_eV": {"r²SCAN": 0.46, "HSE06": 0.54, "DD-PBE0": 0.58, "HISS": 0.69, "HSE06, relaxed": 0.54}, "barrier's_range_across_methods": {"eV": 0.22, "percent_of_their_mean": 40}, "zero-point_change_eV": -0.14, "rates": {"100 °C": {"prefactor_THz": 380.0, "log10_of_the_rate_per_second": {"r²SCAN": 8.3, "HSE06": 7.2, "DD-PBE0": 6.7, "HISS": 5.3, "HSE06, relaxed": 7.3}, "range_in_decades": 3.0, "H's_rate_over_D's": 2.9}, "250 °C": {"prefactor_THz": 130.0, "log10_of_the_rate_per_second": {"r²SCAN": 9.6, "HSE06": 8.9, "DD-PBE0": 8.5, "HISS": 7.5, "HSE06, relaxed": 8.9}, "range_in_decades": 2.2, "H's_rate_over_D's": 2.4}, "400 °C": {"prefactor_THz": 71.0, "log10_of_the_rate_per_second": {"r²SCAN": 10.4, "HSE06": 9.8, "DD-PBE0": 9.5, "HISS": 8.7, "HSE06, relaxed": 9.8}, "range_in_decades": 1.7, "H's_rate_over_D's": 2.1}}}, {"hop": "the proton moves to another O", "saddles_on_the_way": 3, "at_the_highest": "H turns on its O", "H_moves_Å": [3.31], "film's_change": {"furthest_move": "Ga by 0.96 Å", "move_over_0.5_Å": "1 Ga, 1 O, 1 Zn and 1 In", "bonds_broken": "1 In–O, 1 Ga–O and 2 Zn–O", "bonds_made": "1 In–O, 1 Ga–O and 1 Zn–O"}, "saddle": {"its_unstable_mode_moves_most": "H", "hydrogen": [{"nearest_O_Å": 0.962, "next_O_Å": 2.03, "between_those_O_Å": 2.81, "nearest_O's_metals": "In at 2.16 Å (6 O), In at 2.22 Å (6 O)", "Bader_charge_e": 0.56}], "atoms_within_3.5_Å_of_the_moving_H_xyz": "H 0.00 0.00 0.00; O -0.04 -0.27 -0.92; O -1.05 1.19 1.26; Zn 0.84 1.27 1.43; O 1.34 -0.57 2.01; In -1.21 -2.09 -0.85; In 1.62 -0.33 -2.39; O -1.96 -1.76 1.31; Zn -1.62 2.72 0.23; O 2.38 -1.78 -1.17; O 2.58 1.74 0.92; In -3.21 -0.15 0.73; O -2.94 -0.87 -1.24; O -0.31 -1.95 -2.84", "imaginary_wavenumber_cm⁻¹": 424}, "end": {"hydrogen_is": "a hydroxyl", "hydrogen": [{"nearest_O_Å": 0.971, "next_O_Å": 2.16, "between_those_O_Å": 2.64, "nearest_O's_metals": "In at 2.13 Å (6 O), In at 2.14 Å (6 O)", "Bader_charge_e": 0.58}]}, "end_over_the_start_eV": {"r²SCAN": 0.17, "HSE06": 0.22, "DD-PBE0": 0.23, "HISS": 0.24, "HSE06, relaxed": 0.23}, "barrier_eV": {"r²SCAN": 0.84, "HSE06": 0.86, "DD-PBE0": 0.87, "HISS": 0.9, "HSE06, relaxed": 0.86}, "barrier's_range_across_methods": {"eV": 0.05, "percent_of_their_mean": 6}, "zero-point_change_eV": -0.03, "rates": {"100 °C": {"prefactor_THz": 13.0, "log10_of_the_rate_per_second": {"r²SCAN": 1.7, "HSE06": 1.5, "DD-PBE0": 1.4, "HISS": 1.0, "HSE06, relaxed": 1.5}, "range_in_decades": 0.7, "H's_rate_over_D's": 1.6}, "250 °C": {"prefactor_THz": 11.0, "log10_of_the_rate_per_second": {"r²SCAN": 4.9, "HSE06": 4.8, "DD-PBE0": 4.7, "HISS": 4.4, "HSE06, relaxed": 4.7}, "range_in_decades": 0.5, "H's_rate_over_D's": 1.5}, "400 °C": {"prefactor_THz": 11.0, "log10_of_the_rate_per_second": {"r²SCAN": 6.7, "HSE06": 6.6, "DD-PBE0": 6.5, "HISS": 6.3, "HSE06, relaxed": 6.6}, "range_in_decades": 0.4, "H's_rate_over_D's": 1.4}}}, {"hop": "the proton moves to another O", "saddles_on_the_way": 3, "H_moves_Å": [3.96], "film's_change": {"furthest_move": "Zn by 0.26 Å"}, "saddle": {"its_unstable_mode_moves_most": "H", "hydrogen": [{"nearest_O_Å": 1.188, "next_O_Å": 1.27, "between_those_O_Å": 2.46, "nearest_O's_metals": "In at 2.03 Å (4 O), In at 2.15 Å (5 O)", "Bader_charge_e": 0.62}], "atoms_within_3.5_Å_of_the_moving_H_xyz": "H 0.00 0.00 0.00; O 0.42 -0.16 1.10; O -0.49 0.32 -1.13; Zn -0.40 2.09 -0.28; In 2.45 -0.27 1.08; In -1.94 -1.31 -1.37; O 1.57 -1.22 -1.90; O 1.41 2.49 0.13; O -2.16 1.91 0.51; O -2.82 -1.09 0.69; In 0.73 0.28 -3.02; In 0.30 0.54 3.12; O -0.78 -3.11 -0.86; Ga 0.91 -2.96 -1.59", "imaginary_wavenumber_cm⁻¹": 864}, "end": {"hydrogen_is": "a hydroxyl", "hydrogen": [{"nearest_O_Å": 0.967, "next_O_Å": 2.81, "between_those_O_Å": 3.0, "nearest_O's_metals": "Zn at 2.11 Å (4 O), In at 2.14 Å (5 O), In at 2.20 Å (5 O)", "Bader_charge_e": 0.59}]}, "end_over_the_start_eV": {"r²SCAN": 0.5, "HSE06": 0.55, "DD-PBE0": 0.56, "HISS": 0.58, "HSE06, relaxed": 0.56}, "barrier_eV": {"r²SCAN": 0.86, "HSE06": 0.9, "DD-PBE0": 0.92, "HISS": 0.95, "HSE06, relaxed": 0.9}, "barrier's_range_across_methods": {"eV": 0.09, "percent_of_their_mean": 10}, "zero-point_change_eV": -0.15, "other_saddles_that_slow_it": [{"over_r²SCAN's_highest_eV": {"r²SCAN": -0.02, "HSE06": -0.04, "DD-PBE0": -0.05, "HISS": -0.06}, "imaginary_wavenumber_cm⁻¹": 424, "zero-point_change_eV": -0.03, "prefactor_THz": {"100 °C": 13.0, "250 °C": 11.0, "400 °C": 11.0}}, {"over_r²SCAN's_highest_eV": {"r²SCAN": -0.07, "HSE06": -0.09, "DD-PBE0": -0.11, "HISS": -0.18}, "imaginary_wavenumber_cm⁻¹": 129, "zero-point_change_eV": -0.04, "prefactor_THz": {"100 °C": 37.0, "250 °C": 31.0, "400 °C": 28.0}}], "rates": {"100 °C": {"prefactor_THz": 750.0, "log10_of_the_rate_per_second": {"r²SCAN": 1.7, "HSE06": 1.4, "DD-PBE0": 1.3, "HISS": 1.0, "HSE06, relaxed": 1.4}, "range_in_decades": 0.7, "H's_rate_over_D's": 1.6}, "250 °C": {"prefactor_THz": 250.0, "log10_of_the_rate_per_second": {"r²SCAN": 4.9, "HSE06": 4.7, "DD-PBE0": 4.6, "HISS": 4.4, "HSE06, relaxed": 4.6}, "range_in_decades": 0.5, "H's_rate_over_D's": 1.5}, "400 °C": {"prefactor_THz": 140.0, "log10_of_the_rate_per_second": {"r²SCAN": 6.6, "HSE06": 6.5, "DD-PBE0": 6.4, "HISS": 6.2, "HSE06, relaxed": 6.4}, "range_in_decades": 0.4, "H's_rate_over_D's": 1.5}}, "notes": ["Its rates, and H's over D's (in r²SCAN), count the other saddles given too, while the barrier and the prefactor beside them are those of r²SCAN's highest alone. A height over it is from single points at both saddles, as the search left them, with spin tested only at a narrow gap. Relaxed HSE06 takes HSE06's."]}, {"hop": "the proton moves to another O", "saddles_on_the_way": 2, "H_moves_Å": [3.47], "film's_change": {"furthest_move": "Zn by 1.49 Å", "move_over_0.5_Å": "1 Zn", "bonds_broken": "3 Zn–O", "bonds_made": "2 Zn–O"}, "saddle": {"its_unstable_mode_moves_most": "H", "hydrogen": [{"nearest_O_Å": 1.139, "next_O_Å": 1.32, "between_those_O_Å": 2.42, "nearest_O's_metals": "Ga at 1.84 Å (4 O), Zn at 1.99 Å (4 O), In at 2.44 Å (6 O)", "Bader_charge_e": 0.6}], "atoms_within_3.5_Å_of_the_moving_H_xyz": "H 0.00 0.00 0.00; O 1.05 0.11 -0.42; O -1.13 -0.58 0.36; In -0.17 -1.90 -1.07; Ga 1.85 0.79 1.09; Zn -2.13 0.66 -0.76; O 0.79 0.16 2.46; Zn -1.06 -0.67 2.26; O -1.34 -0.54 -2.24; Zn 1.79 0.32 -2.26; O -2.19 2.15 0.87; O 0.49 -3.16 0.41; O 1.08 -1.49 -2.76; O 2.01 2.59 0.70", "imaginary_wavenumber_cm⁻¹": 534}, "end": {"hydrogen_is": "a hydroxyl", "hydrogen": [{"nearest_O_Å": 0.975, "next_O_Å": 2.36, "between_those_O_Å": 3.16, "nearest_O's_metals": "Ga at 1.90 Å (4 O), Zn at 2.09 Å (4 O), In at 2.42 Å (6 O)", "Bader_charge_e": 0.59}]}, "end_over_the_start_eV": {"r²SCAN": 0.63, "HSE06": 0.66, "DD-PBE0": 0.67, "HISS": 0.69, "HSE06, relaxed": 0.66}, "barrier_eV": {"r²SCAN": 0.97, "HSE06": 0.96, "DD-PBE0": 0.97, "HISS": 0.99, "HSE06, relaxed": 0.96}, "barrier's_range_across_methods": {"eV": 0.03, "percent_of_their_mean": 3}, "zero-point_change_eV": -0.08, "other_saddles_that_slow_it": [{"over_r²SCAN's_highest_eV": {"r²SCAN": -0.02, "HSE06": -0.04, "DD-PBE0": -0.04, "HISS": -0.02}, "imaginary_wavenumber_cm⁻¹": 47, "zero-point_change_eV": -0.01, "prefactor_THz": {"100 °C": 9.5, "250 °C": 9.6, "400 °C": 9.5}}], "rates": {"100 °C": {"prefactor_THz": 110.0, "log10_of_the_rate_per_second": {"r²SCAN": 0.1, "HSE06": 0.4, "DD-PBE0": 0.3, "HISS": -0.2, "HSE06, relaxed": 0.4}, "range_in_decades": 0.6, "H's_rate_over_D's": 1.3}, "250 °C": {"prefactor_THz": 46.0, "log10_of_the_rate_per_second": {"r²SCAN": 3.7, "HSE06": 3.9, "DD-PBE0": 3.9, "HISS": 3.5, "HSE06, relaxed": 3.9}, "range_in_decades": 0.4, "H's_rate_over_D's": 1.3}, "400 °C": {"prefactor_THz": 29.0, "log10_of_the_rate_per_second": {"r²SCAN": 5.7, "HSE06": 5.9, "DD-PBE0": 5.8, "HISS": 5.6, "HSE06, relaxed": 5.8}, "range_in_decades": 0.3, "H's_rate_over_D's": 1.3}}, "notes": ["Its rates, and H's over D's (in r²SCAN), count the other saddle given too, while the barrier and the prefactor beside them are those of r²SCAN's highest alone. A height over it is from single points at both saddles, as the search left them, with spin tested only at a narrow gap. Relaxed HSE06 takes HSE06's."]}]}, {"charge": "−1", "start": {"hydrogen_is": "H on metal", "hydrogen": [{"nearest_O_Å": 2.37, "its_metals": "Ga at 1.66 Å (4 O), Zn at 1.78 Å (4 O)", "Bader_charge_e": -0.46}]}, "search": "22 relaxations at neighbouring places, 16 NEBs and 25 saddles", "ionising": "It can give electrons to the conduction band, as it becomes a hydroxyl. In r²SCAN the lowest such way found has its top 1.26 eV over the start. That is only an upper bound, and has no rate, since the band lies well over its true edge at this k-point.", "hops": [{"hop": "H moves among the metals", "saddles_on_the_way": 1, "H_moves_Å": [3.26], "film's_change": {"furthest_move": "O by 0.53 Å", "move_over_0.5_Å": "1 O"}, "saddle": {"its_unstable_mode_moves_most": "H", "hydrogen": [{"nearest_O_Å": 2.279, "its_metals": "Ga at 1.66 Å (4 O), Zn at 1.94 Å (4 O)", "Bader_charge_e": -0.46}], "atoms_within_3.5_Å_of_the_moving_H_xyz": "H 0.00 0.00 0.00; Ga -0.77 0.83 1.21; Zn -0.78 0.54 -1.69; O -2.18 0.66 -0.13; O 0.83 0.41 2.19; O 1.07 0.38 -2.21; O 1.57 -1.97 0.05; Ga 1.85 -1.13 -1.54; Zn 1.82 -1.12 1.75; O -0.56 2.72 1.03; O -1.55 -1.23 -2.25; In -2.86 -1.40 -0.47; O -1.86 0.28 2.69; Zn 2.05 1.99 -1.87; In 0.07 -3.37 0.60", "imaginary_wavenumber_cm⁻¹": 142}, "end": {"hydrogen_is": "H on metal", "hydrogen": [{"nearest_O_Å": 2.388, "its_metals": "Ga at 1.86 Å (4 O), In at 2.02 Å (5 O)", "Bader_charge_e": -0.52}]}, "end_over_the_start_eV": {"r²SCAN": 0.36, "HSE06": 0.24, "DD-PBE0": 0.21, "HISS": 0.09, "HSE06, relaxed": 0.24}, "barrier_eV": {"r²SCAN": 0.74, "HSE06": 0.72, "DD-PBE0": 0.72, "HISS": 0.73, "HSE06, relaxed": 0.72}, "barrier's_range_across_methods": {"eV": 0.02, "percent_of_their_mean": 2}, "zero-point_change_eV": -0.01, "rates": {"100 °C": {"prefactor_THz": 5.0, "log10_of_the_rate_per_second": {"r²SCAN": 2.8, "HSE06": 3.0, "DD-PBE0": 3.0, "HISS": 2.9, "HSE06, relaxed": 2.9}, "range_in_decades": 0.2, "H's_rate_over_D's": 1.3}, "250 °C": {"prefactor_THz": 4.8, "log10_of_the_rate_per_second": {"r²SCAN": 5.6, "HSE06": 5.7, "DD-PBE0": 5.7, "HISS": 5.7, "HSE06, relaxed": 5.7}, "range_in_decades": 0.2, "H's_rate_over_D's": 1.2}, "400 °C": {"prefactor_THz": 4.6, "log10_of_the_rate_per_second": {"r²SCAN": 7.2, "HSE06": 7.3, "DD-PBE0": 7.3, "HISS": 7.2, "HSE06, relaxed": 7.3}, "range_in_decades": 0.1, "H's_rate_over_D's": 1.2}}}, {"hop": "H moves among the metals", "saddles_on_the_way": 1, "H_moves_Å": [3.07], "film's_change": {"furthest_move": "Ga by 1.00 Å", "move_over_0.5_Å": "1 Ga, 1 Zn and 1 O", "bonds_broken": "1 Ga–O and 1 Zn–O", "bonds_made": "1 Zn–O"}, "saddle": {"its_unstable_mode_moves_most": "H", "hydrogen": [{"nearest_O_Å": 2.463, "its_metals": "Zn at 1.83 Å (4 O)", "Bader_charge_e": -0.49}], "atoms_within_3.5_Å_of_the_moving_H_xyz": "H 0.00 0.00 0.00; Zn 0.10 1.02 -1.51; Ga -0.06 -1.91 -1.41; O 1.46 1.93 -0.48; O -0.87 -0.54 -2.33; Zn -0.14 -1.84 1.82; O -0.65 -2.62 0.15; O -1.33 -0.44 2.33; O 1.73 -1.66 -1.35; Ga 2.08 1.38 1.18; O 0.78 1.83 2.39; Zn -2.63 -0.28 -1.70; Ga -2.86 0.24 1.59; O 2.98 -0.21 1.38; Ga 3.05 -1.34 -0.12; O -1.41 2.43 -1.88; O -2.45 2.02 1.25; Ga -0.44 0.80 3.37", "imaginary_wavenumber_cm⁻¹": 168}, "end": {"hydrogen_is": "H on metal", "hydrogen": [{"nearest_O_Å": 2.473, "its_metals": "Ga at 1.57 Å (3 O), Zn at 1.82 Å (4 O)", "Bader_charge_e": -0.44}]}, "end_over_the_start_eV": {"r²SCAN": -0.5, "HSE06": -0.59, "DD-PBE0": -0.62, "HISS": -0.8, "HSE06, relaxed": -0.6}, "barrier_eV": {"r²SCAN": 1.13, "HSE06": 1.14, "DD-PBE0": 1.15, "HISS": 1.19, "HSE06, relaxed": 1.14}, "barrier's_range_across_methods": {"eV": 0.06, "percent_of_their_mean": 5}, "zero-point_change_eV": -0.08, "rates": {"100 °C": {"prefactor_THz": 210.0, "log10_of_the_rate_per_second": {"HSE06": -1.1, "DD-PBE0": -1.2, "HISS": -1.7, "HSE06, relaxed": -1.1}, "range_in_decades": 0.6, "H's_rate_over_D's": 2.0}, "250 °C": {"prefactor_THz": 130.0, "log10_of_the_rate_per_second": {"HSE06": 3.1, "DD-PBE0": 3.1, "HISS": 2.7, "HSE06, relaxed": 3.1}, "range_in_decades": 0.4, "H's_rate_over_D's": 1.6}, "400 °C": {"prefactor_THz": 99.0, "log10_of_the_rate_per_second": {"HSE06": 5.5, "DD-PBE0": 5.4, "HISS": 5.1, "HSE06, relaxed": 5.5}, "range_in_decades": 0.3, "H's_rate_over_D's": 1.4}}, "notes": ["At the saddle, in r²SCAN, the highest filled level lies over the conduction edge or within 0.3 eV of it, so in a larger cell the band may take its electrons."]}]}], "note_on_the_runs": "A run of rough relaxations has up to four, with the time of all and the steps of the longest.", "run_times": ["rough r²SCAN relaxations of a search, in our DFT code, 10 runs (163 atoms): 126 to 554 s each on 8 vCPUs (AMD EPYC, Intel Xeon).", "rough r²SCAN bands, with their saddles and descents, in our DFT code, 49 runs (163 atoms): 104 to 2,631 s each on 8 vCPUs (AMD EPYC, Intel Xeon).", "a rough r²SCAN saddle and its descents, in our DFT code (163 atoms): 346 s on 4 vCPUs (AMD EPYC).", "r²SCAN saddle search and single point, in our DFT code, 7 runs (163 atoms): 234 to 330 s each on 8 vCPUs (AMD EPYC, AMD EPYC 9755).", "single points in HSE06, DD-PBE0, HISS, with the search for lower states, in our DFT code, 2 runs (163 atoms): 37 to 39 s each on one H100.", "HSE06 saddle search and single point, in our DFT code (163 atoms): 29 s on one H100.", "r²SCAN relaxation and single point, in our DFT code, 6 runs (163 atoms): 238 to 292 s each on 8 vCPUs (AMD EPYC, AMD EPYC 9755).", "HSE06 relaxation and single point, in our DFT code (163 atoms): 22 s on one H100.", "the whole cell's rough r²SCAN force constants, by finite differences, in our DFT code, 7 runs (163 atoms): 150 to 201 s each on one H200.", "the whole cell's rough r²SCAN force constants, by finite differences, in our DFT code, 3 runs (163 atoms): 163 to 177 s each on one H100.", "single points in HSE06, DD-PBE0, HISS, with the search for lower states, in our DFT code, 10 runs (163 atoms): 37 to 118 s each on one H200.", "HSE06 saddle search and single point, in our DFT code, 5 runs (163 atoms): 26 to 35 s each on one H200.", "HSE06 relaxation and single point, in our DFT code, 5 runs (163 atoms): 24 to 29 s each on one H200.", "single points in r²SCAN, HSE06, DD-PBE0, HISS, with the search for lower states, in our DFT code, 5 runs (163 atoms): 43 to 66 s each on one H100."]}